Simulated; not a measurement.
{"material": "amorphous Hf₅₁Al₂₉Ta₂₀ oxide", "nominal_atomic_percent": {"Al": 9.81, "Hf": 17.26, "O": 66.16, "Ta": 6.77}, "how_its_cells_were_made": "The learned potential PET-MAD-S 1.6 cooled 6 melts of about 98 atoms (starting temperature 4000 to 4500 K) at 88 to 98 K/ps, with its pressure corrected to DFT's, to 45% of their starting temperature, and then to 300 K in a few ps. VASP, in r²SCAN+rVV10 without spin, then relaxed each glass's atoms and volume at 0 K. Springs kept the hot anions from pairing. So fast a quench leaves more disorder than a real glass has, and the composition may really crystallise or unmix.", "cell": "Number 2 of 6. One cell's values scatter about the glass's.", "atoms_in_the_cell": {"Al": 10, "Hf": 17, "O": 64, "Ta": 6}, "structure": {"method": "A learned potential's quench, last relaxed in r²SCAN+rVV10 by our DFT code.", "cubic_cell_side_angstrom": 10.619, "positions_angstrom": {"Al": [[3.28, 4.83, 4.3], [0.11, 0.72, 1.52], [1.31, 3.52, 7.51], [10.3, 8.42, 10.51], [9.61, 9.4, 4.01], [3.57, 9.38, 6.69], [6.06, 9.4, 8.39], [9.56, 5.68, 1.62], [7.72, 7.64, 1.67], [6.52, 2.71, 1.84]], "Hf": [[7.64, 7.8, 6.51], [6.8, 5.29, 3.79], [8.21, 3.67, 6.96], [1.61, 3.42, 1.97], [0.3, 0.63, 9.11], [3.11, 8.87, 10.01], [3.64, 0.81, 2.05], [6.74, 5.87, 9.07], [1.87, 6.17, 0.22], [5.44, 0.49, 4.84], [1.69, 0.79, 4.86], [10.48, 6.29, 7.81], [9.88, 3.52, 9.87], [4.02, 3.34, 10.05], [8.58, 0.37, 6.35], [7.0, 1.8, 9.49], [5.07, 5.95, 1.22]], "O": [[3.69, 7.24, 0.67], [7.52, 1.38, 1.03], [8.37, 6.08, 2.86], [0.27, 2.3, 0.75], [4.6, 5.89, 3.74], [5.27, 5.84, 7.65], [10.28, 0.36, 4.75], [4.92, 9.19, 5.52], [3.85, 10.02, 0.78], [1.91, 5.93, 4.27], [5.38, 2.42, 5.48], [1.01, 2.47, 8.91], [5.1, 5.04, 10.01], [3.55, 0.6, 4.08], [0.69, 5.28, 1.72], [3.08, 4.66, 0.86], [9.31, 0.54, 2.55], [9.08, 1.74, 9.49], [6.86, 7.84, 8.44], [5.69, 9.64, 3.22], [7.8, 3.16, 3.12], [9.21, 2.39, 5.68], [3.08, 3.82, 8.25], [1.53, 5.24, 7.04], [6.96, 9.81, 6.9], [10.09, 4.02, 7.65], [8.92, 4.38, 0.69], [7.55, 0.63, 4.41], [3.77, 4.42, 5.94], [6.31, 0.05, 9.46], [8.31, 8.91, 2.95], [10.12, 0.1, 7.48], [5.68, 2.64, 0.24], [2.73, 6.72, 8.97], [2.0, 2.3, 6.27], [7.32, 4.5, 5.47], [5.85, 4.33, 2.22], [7.67, 4.01, 8.94], [10.35, 10.18, 0.22], [10.1, 7.9, 8.87], [1.36, 8.1, 0.3], [8.44, 6.08, 7.4], [8.9, 8.98, 5.58], [5.11, 2.46, 8.41], [6.12, 7.24, 2.5], [0.11, 2.96, 3.39], [4.32, 9.03, 8.29], [4.04, 0.6, 6.65], [7.13, 9.22, 0.87], [0.43, 8.5, 3.61], [1.95, 10.15, 9.08], [0.33, 7.34, 6.18], [9.38, 7.34, 0.93], [7.51, 1.8, 7.4], [5.6, 1.36, 2.67], [0.47, 5.31, 9.64], [2.03, 9.66, 5.75], [3.19, 7.44, 6.3], [1.54, 0.77, 2.6], [2.9, 3.36, 3.44], [2.98, 2.2, 0.8], [3.21, 8.22, 3.66], [6.51, 7.08, 5.08], [6.85, 6.55, 0.33]], "Ta": [[3.41, 5.88, 7.38], [9.16, 2.1, 3.83], [1.58, 7.68, 4.82], [4.99, 7.95, 3.99], [7.26, 10.46, 2.18], [4.09, 2.53, 6.8]]}}, "density": {"method": "The volume that VASP's r²SCAN+rVV10 gave after the learned potential's quench.", "known_error": "It was 4% from the measured density (root mean square) in 45 oxide glasses and dense films.", "g_per_cm3": 7.51}, "thermal_conductivity": {"method": "Calculated by the harmonic theory of Allen and Feldman, in r²SCAN+rVV10 without spin, by our plane-wave PAW DFT code. That relaxed the cell's atoms again at its volume, to 0.003 eV/Å, and found its force constants by perturbation theory, at 500 eV and Γ. They were interpolated to 4×4×4 wavevectors, with the long-ranged forces of the Born charges. A mode's diffusivity sums its couplings to the others by the heat flux, and we gave that sum's delta function a Gaussian's standard deviation of 1.3 meV, which is four spacings of the lower half of the modes. The modes have Bose–Einstein statistics, and the structure is frozen at every temperature. Anharmonicity, the long free paths of sound waves, any electrons' heat and a film's interfaces are left out.", "known_error": "It usually reads low, and it failed its check on films. For about 55 bulk oxide glasses at room temperature, it gave a median 0.8 of the measured value, and 0.65 to 1.1 for eight in ten. About a quarter of those were measured as diffusivities, which we multiplied by our own heat capacities. For 19 oxide and nitride films the median was 0.8 too, but that range was 0.5 to 1.6, and it predicted the changes between one laboratory's films no better than assuming none. In–Zn and In–Ga–Zn oxides read 0.45 to 0.75, and no oxide of Hf or Zr could be checked. Other temperatures are nearly unchecked, and the cold values can be much lower still, as Si₃N₄'s was at 100 K.", "cautions": ["Some of these results are doubtful; see the notes after them."], "at_300_k_w_per_m_k": 0.785, "along_x_y_and_z_at_300_k_w_per_m_k": [0.772, 0.816, 0.766], "by_temperature_w_per_m_k": {"100 K": 0.374, "150 K": 0.519, "200 K": 0.633, "250 K": 0.72, "300 K": 0.785, "400 K": 0.87, "500 K": 0.919, "600 K": 0.949}, "notes_on_the_results": {"cautions": ["In this cell, some interpolated modes away from Γ are imaginary, and are left out.", "In this cell, halving or doubling the Gaussian changes the value at 100 K by 13%."]}}, "dielectric_response": {"method": "Perturbation theory in r²SCAN+rVV10 by our DFT code, on a shifted 2×2×2 mesh, with the ions' part from the harmonic modes at Γ. One soft mode can dominate that part in a cell.", "known_error": "These weren't themselves checked against measurements. In 356 oxide cells both constants were a median 2% above those of a method in VASP, whose static constant erred by about 25% against measured oxides. That one was 1.6 to 1.8 times too high for five of nine films with much La or Zr, and only 0.4 to 0.6 of the four highest measured constants, those of Nb₂O₅, SrTa₂O₆, LaLuO₃ and a bismuth borate.", "electronic_dielectric_constant": 3.87, "static_dielectric_constant": 14.8, "mean_born_charges_e": {"Al": 3.08, "Hf": 4.8, "O": -2.27, "Ta": 5.44}}, "run_times": ["r²SCAN+rVV10 relaxation, perturbation theory with a field and Allen–Feldman sums in our DFT code (97 atoms): 424 s on 16 vCPUs (AMD EPYC)."]}